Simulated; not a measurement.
{"formula": "SrCuTaS4", "space_group": "P2_1/m", "property": "dielectric response", "method": {"name": "r²SCAN perturbation theory for the field, and r²SCAN+rVV10 finite displacements for the vibrations, at 0 K", "program": "dft", "known_error": "In our tests against measurements, in r²SCAN, electronic permittivities over 5, in transition metals' compounds, were typically 16% too high (12 crystals)."}, "notes": ["Our six compounds of Cu had electronic permittivities 15 to 38% too high.", "The indices and the reflectance, at normal incidence, hold well below the gap and above the vibrations, and the polarisability is by Clausius and Mossotti's relation. A single permittivity is a mean over directions, and the single index and the reflectance follow from the mean electronic permittivity. The principal indices are listed lowest first, and the birefringence is their spread.", "Tensors have x along a and y in the plane of a and b, and a Born tensor is that of the atom at its site's listed position, with a row for each direction of the field. An element's sites are numbered in the structure's order.", "The listed frequencies are harmonic, at Γ and transverse, with each degenerate set given once, and a negative one is imaginary. Stability away from Γ wasn't calculated.", "The values leave out spin–orbit coupling.", "The remaining notes are on the crystal's structure and ground state.", "r²SCAN+rVV10 puts Cu's and Ag's filled d levels too high, so such a compound's gap is typically 0.6 to 1.1 eV too narrow, and can close."], "caution": "Some of these results are doubtful; see the notes after them.", "values": {"static_permittivity": null, "electronic_permittivity": 5.24, "ionic_permittivity": null, "refractive_index": 2.29, "principal_refractive_indices": [2.131, 2.192, 2.523], "birefringence": 0.392, "reflectance_below_the_gap": 0.154, "electronic_polarisability_Å3_per_formula_unit": 23.8, "static_permittivity_tensor": null, "electronic_permittivity_tensor": [[6.33, 0, 0.24], [0, 4.54, 0], [0.24, 0, 4.84]], "born_charges_e": [{"site": "Sr", "mean": 2.84, "tensor": [[2.45, 0, 0.34], [0, 2.71, 0], [0.07, 0, 3.36]]}, {"site": "Cu", "mean": 0.27, "tensor": [[-0.08, 0, 0.08], [0, 0.48, 0], [-0.05, 0, 0.41]]}, {"site": "Ta", "mean": 2.81, "tensor": [[4.34, 0, 0.27], [0, 1.94, 0], [0.56, 0, 2.15]]}, {"site": "S1", "mean": -1.53, "tensor": [[-1.63, 0, -1.47], [0, -0.51, 0], [-0.99, 0, -2.44]]}, {"site": "S2", "mean": -1.56, "tensor": [[-2.16, 0, 1.01], [0, -0.56, 0], [0.71, 0, -1.96]]}, {"site": "S3", "mean": -1.42, "tensor": [[-1.45, 0.87, -0.11], [0.24, -2.04, 0.38], [-0.15, 0.33, -0.77]]}], "infrared_active_frequencies_cm-1": [-36, 80, 87, 94, 103, 126, 128, 133, 140, 171, 222, 240, 248, 291, 413, 422, 433, 451], "permittivity_that_each_adds": null, "other_optical_frequencies_cm-1": [30, 47, 52, 60, 84, 98, 104, 110, 121, 135, 157, 165, 172, 222, 242, 250, 290, 411, 415, 433, 450], "highest_polar_longitudinal_frequency_cm-1": 471}, "structure": {"cell": {"a": 5.682, "b": 7.841, "c": 7.777, "beta": 100.26}, "sites": [["Sr", "2e", 0.1874, 0.25, 0.1058], ["Cu", "2e", 0.3026, 0.25, 0.6957], ["Ta", "2e", 0.7929, 0.25, 0.6958], ["S", "2e", 0.495, 0.25, 0.4595], ["S", "2e", 0.6158, 0.25, 0.937], ["S", "4f", 0.0515, 0.024, 0.7311]], "relaxed_in": "r²SCAN+rVV10", "starting_structure": "a calculated one from the Alexandria database"}, "ground_state": {"method": "r²SCAN+rVV10", "program": "dft", "energy_above_hull_meV_per_atom": 105, "magnetic_order": "none"}, "notes_on_the_results": {"notes": ["The static permittivity is too unsure to count as a result. A vibration at Γ is imaginary, at 36i cm⁻¹, so in r²SCAN+rVV10 the crystal would distort, unless zero-point motion or heat holds it. The ions' response holds only at a minimum. Moving the atoms along the vibration at 36i cm⁻¹ would lower the space group to P2_1. From the electrons and the real vibrations alone, the static permittivity would be 7.15 along b, and from 7.42 to 10.7 in the plane of a and c, with a mean of 8.44. That leaves out a polar vibration that came out imaginary or at zero, so a real crystal's value may be far higher for a field along that vibration's dipole.", "The lowest optical vibration's kinetic energy is 63% S and 32% Sr, and the highest one's 96% S.", "By site, the lowest vibration's kinetic energy is 36% S2, 32% Sr and 23% S3.", "The structure's symmetry forbids piezoelectricity."]}, "run_times": {"this_property": ["r²SCAN+rVV10 finite-difference Γ-point phonons with their ground state (14 atoms, 40 k-points): 3.0 min on 16 vCPUs (Intel Xeon).", "r²SCAN DFPT permittivity and Born charges with their ground state (14 atoms, 40 k-points, further k-points of its own for the field's response): 15 s on 16 vCPUs (AMD EPYC).", "Together these used 51 vCPU-minutes."]}}